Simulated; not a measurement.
{"formula": "LaMgAg4Al2", "space_group": "R-3m", "property": "orbital make-up of the electronic states", "method": {"name": "r²SCAN, with Löwdin's projections of the states", "program": "our DFT code", "known_error": "In our tests on 61 crystals, our DFT code and VASP agreed within 0.05 eV on a centre and 1 point on a share nine times in ten, but another choice of orbitals often changes a share by 10 to 60% of itself, and typically moves a centre by 0.1 eV, or by 0.3 for an early metal's d and 0.7 for a metal's p."}, "notes": ["Our DFT code projects the states on free atoms' orbitals, made orthogonal by Löwdin's method, and our own script averages over energy, so counts and shares are approximate.", "A shell's centre is the mean energy of the middle 80% of its filled states, over all its element's atoms, and its marks are the means around their 10% and 90% points. Its count includes its share of the bonds, so a formally empty shell has one too.", "Energies are from the Fermi level, and states are counted down to −12 eV, or −17 for La 5d and Al 3p. A shell may have gaps between its marks, so its centre is a mean and needn't be a level. Weight in a distant band can pull a mark far out, and the centre too.", "Densities of states are of both spins, and are converged to about 5%, except beside narrow peaks and in dips. Those at the Fermi level are averaged over about 0.1 eV, so beside a steep edge they take in its tail.", "The rest of the states lies in shells that aren't named, such as most elements' outer s, or in no orbital, as between the atoms. Most metals' empty p shells aren't projected on, so their neighbours' counts and shares take in part of that weight.", "The d shell of La is wide enough to take in part of the neighbours' states, so its weight in the filled states and at the Fermi level can be too high.", "The f shell of La is empty in the free atom, so its count is mixed in from other states, and its weight in the filled states and at the Fermi level depends much on the projection."], "structure": {"cell": {"a": 4.519, "c": 27.17}, "sites": [["La", "3a", 0, 0, 0], ["Mg", "3b", 0, 0, 0.5], ["Ag", "6c", 0, 0, 0.1319], ["Ag", "6c", 0, 0, 0.4024], ["Al", "6c", 0, 0, 0.2419]], "relaxed_in": "r²SCAN", "starting_structure": "a calculated one from the Alexandria database"}, "values": {"filled_shells": {"La 5d": {"electrons_per_atom": 2.2, "centre_eV": -1.73, "lower_mark_eV": -5.7, "upper_mark_eV": -0.2}, "La 4f": {"electrons_per_atom": 0.1, "centre_eV": -1.86, "lower_mark_eV": -5.6, "upper_mark_eV": -0.2}, "Ag 4d": {"electrons_per_atom": 9.8, "centre_eV": -5.42, "lower_mark_eV": -6.2, "upper_mark_eV": -4.5}, "Al 3p": {"electrons_per_atom": 2.8, "centre_eV": -2.6, "lower_mark_eV": -6.2, "upper_mark_eV": -0.4}}, "states_at_the_fermi_level_per_eV_per_atom": 0.49, "mean_states_per_eV_per_atom_in_ranges_from_the_fermi_level": {"−1.5 to 0 eV": 0.44, "−0.3 to 0 eV": 0.48, "0 to 0.3 eV": 0.43, "0 to 1.5 eV": 0.35}, "shares_at_the_fermi_level_percent": {"Al 3p": 37, "La 5d": 34, "Ag 4d": 7, "La 4f": 2, "the rest": 20}, "states_at_the_fermi_level_per_eV_per_atom_of_its_element": {"La 5d": 1.34, "La 4f": 0.085, "Ag 4d": 0.071, "Al 3p": 0.71}}, "ground_state": {"method": "r²SCAN", "program": "our DFT code", "energy_above_hull_meV_per_atom": 98, "magnetic_order": "none"}, "notes_on_the_results": {"notes": ["Within 1.5 eV of the Fermi level the density of states, per eV and atom and averaged over about 0.1 eV, is highest (0.53) at −0.45 eV. It stays above half of that from −2.23 to +1.48 eV, which reaches beyond those 1.5 eV. Within 1.5 eV of the Fermi level it is lowest (0.27) at the upper end of that range."]}, "run_times": {"this_property": ["Our DFT code, r²SCAN single point with density of states (8 atoms, 9×9×9 k-mesh, 17×17×17 k-mesh for the density of states): 18 s on 16 vCPUs (AMD EPYC)."]}}